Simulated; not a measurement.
{"formula": "Sr2TiNbO6", "space_group": "P4/mmm", "property": "relaxed structure and formation energy", "method": {"name": "r²SCAN+U (U = 1.4 eV on Ti)", "program": "dft", "known_error": "On oxides and halides with a U in our tests, it missed measured formation enthalpies by 0.03 eV per atom and volumes by 1% on average. Its competing phases and elements may have used any of our builds. Put on one zero, their energies agreed within 0.13 meV per atom in nine of ten, but about one magnetic run in fifty ended in another state."}, "notes": ["A learned potential took the relaxation's first steps, and DFT finished it. No distortion of lower symmetry was looked for, except any that an order of spins or orbitals brings, so the crystal may be unstable against one.", "The hull is built from a list of measured and predicted phases of these elements, in the same method. Most of those were relaxed by a learned potential and then loosely by DFT, which in a few left the potential's cell as it was.", "The energies of the metals with a U, and of O₂, F₂ and Cl₂, each have a shift that is fitted to measured formation enthalpies.", "The states at the Fermi level are averaged over about 0.1 eV.", "A label such as O1 counts that element's sites, in the structure's order.", "The formation energy is relative to fcc Sr (ferromagnetic in r²SCAN, unlike the real metal; the moments lower that metal by about 8 meV per Sr atom), Ti's fitted energy, bcc Nb and O₂'s fitted energy.", "r²SCAN+U can choose the wrong magnetic order, or give one to a crystal that really has none."], "caution": "Some of these results are doubtful; see the notes after them.", "structure": {"cell": {"a": 3.98, "c": 7.952}, "sites": [["Sr", "2g", 0, 0, 0.2347], ["Ti", "1c", 0.5, 0.5, 0], ["Nb", "1d", 0.5, 0.5, 0.5], ["O", "2e", 0, 0.5, 0.5], ["O", "2f", 0, 0.5, 0], ["O", "2h", 0.5, 0.5, 0.2481]], "relaxed_in": "r²SCAN+U (U = 1.4 eV on Ti)", "before_relaxation": {"source": "a calculated one from the Alexandria database", "space_group": "P4/mmm", "cell": {"a": 4.026, "c": 8.038}, "sites": [["Sr", "2g", 0, 0, 0.2336], ["Ti", "1c", 0.5, 0.5, 0], ["Nb", "1d", 0.5, 0.5, 0.5], ["O", "2e", 0, 0.5, 0.5], ["O", "2f", 0, 0.5, 0], ["O", "2h", 0.5, 0.5, 0.2469]]}}, "values": {"formation_energy_eV_per_atom": -3.331, "energy_above_hull_meV_per_atom": 5, "band_gap_eV": 0.0, "states_at_fermi_level_per_eV_per_atom": 0.21, "unenhanced_sommerfeld_coefficient_mJ_per_K2_per_mol_of_atoms": 0.49, "density_g_per_cm3": 5.43, "volume_Å3_per_atom": 12.6, "magnetic_order": "ferromagnetic", "kind_of_order_is_decided_in_this_method": false, "net_moment_μB_per_formula_unit": 0.26, "dimensions_of_bonding": 3, "is_polar": false, "nearest_neighbours_Å": {"Ti–O": 1.97, "Nb–O": 1.99, "Sr–O": 2.73}, "neighbours": {"Sr": "12 O (4 at 2.73, 4 at 2.82 and 4 at 2.90 Å) [SrO₁₂ cuboctahedron]", "Ti": "6 O (2 at 1.97 and 4 at 1.99 Å) [TiO₆ octahedron]", "Nb": "6 O (4 at 1.99 and 2 at 2.00 Å) [NbO₆ octahedron]", "O1": "2 Nb at 1.99 Å (180° apart) and 4 Sr at 2.90 Å", "O2": "2 Ti at 1.99 Å (180° apart) and 4 Sr at 2.73 Å", "O3": "1 Ti at 1.97 Å, 1 Nb at 2.00 Å (Ti–O–Nb 180°) and 4 Sr at 2.82 Å"}, "shortest_distances_of_other_pairs_Å": {"Sr–Ti": 3.38, "Sr–Nb": 3.52, "Sr–Sr": 3.73, "Ti–Nb": 3.98, "Ti–Ti": 3.98, "Nb–Nb": 3.98}, "lowest_mixture_of_other_formulas": [{"formula": "Sr3Ti2NbO9", "space_group": "P-3m1", "share_of_atoms": 0.5, "formation_energy_eV_per_atom": -3.38, "structure_is_from": "Alexandria"}, {"formula": "Sr3TiNb2O9", "space_group": "P-3m1", "share_of_atoms": 0.5, "formation_energy_eV_per_atom": -3.283, "structure_is_from": "Alexandria"}], "energy_above_that_mixture_meV_per_atom": 0}, "notes_on_the_results": {"notes": ["Through its 12 O, Sr shares faces with 6 Sr, 4 Ti and 4 Nb, and corners with 12 Sr. Through its 6 O, Ti shares faces with 8 Sr, and corners with 4 Ti (Ti–O–Ti 180°) and 2 Nb. Through its 6 O, Nb shares faces with 8 Sr, and corners with 2 Ti and 4 Nb (Nb–O–Nb 180°).", "The crystal lies 5 meV per atom above another structure of this formula, one from Alexandria in space group C2/m. That structure has a formation energy of −3.336 eV per atom and 12.6 Å³ per atom, and is listed with 10 atoms in its primitive cell. On its own mesh of k-points, that structure's gap is zero in r²SCAN+U (a full calculation may find another magnetic order, and a gap that differs by about 1 eV).", "The magnetic order is undecided, since the lowest states are too close to rank with confidence.", "Occupations of the d shells' natural orbitals, out of 1 for each spin, with U = 1.4 eV on Ti: Ti, majority 0.27, 0.26 × 3, 0.22 and minority 0.26 × 2, 0.20 × 2, 0.15.", "The electrons with a U may settle in several states, and this is the lowest that a search found in this cell.", "The crystal comes out as a metal with its U, which suits insulators: a U favours moments, and an order of charges or orbitals that would open a gap can be missed."]}, "run_times": {"relaxation_and_ground_state": ["The learned potential PET-MAD, first guess at the structure, which DFT may not use (10 atoms): 12 s on 4 vCPUs (AMD EPYC).", "r²SCAN+U single point, 13 runs: from 7 s (10 atoms, 216 k-points, light settings) to 32 s (20 atoms, 144 k-points, spin-polarised, light settings) on 4 vCPUs, summing to 3.1 min.", "r²SCAN+U single point, 5 runs (spin-polarised): from 8 s (20 atoms, 108 k-points, light settings) to 15 s (20 atoms, 144 k-points, light settings) on 16 vCPUs (AMD EPYC), summing to 54 s.", "r²SCAN+U search for the lowest filling of the orbitals, 2 runs (10 atoms, 18 k-points, spin-polarised, light settings): 6 to 7 s each on 4 vCPUs (AMD EPYC).", "r²SCAN+U relaxation, 2 runs (10 atoms, 294 k-points, spin-polarised, 5 steps): 12 to 13 s each on 16 vCPUs (AMD EPYC).", "r²SCAN+U single point with band energies (10 atoms, 810 k-points, bands at 178 k-points, spin-polarised): 13 s on 16 vCPUs (AMD EPYC).", "Together these used 39 vCPU-minutes."]}}